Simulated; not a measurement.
{"formula": "AuInSnSe3", "space_group": "Cmcm", "property": "lattice thermal conductivity", "of": {"temperature_K": 300}, "method": {"name": "the phonons' Boltzmann equation with three-phonon, four-phonon and isotope scattering, and wave-like tunnelling between branches, on forces from r²SCAN+rVV10", "program": "The DFT code, phono3py 4.13 and FourPhonon 1.3, with our own scripts for the force constants", "known_error": "In our tests near 300 K, some in PBEsol, crystals that were too anharmonic for this method or had imaginary modes came out at 0.3 to 4 times the measured value."}, "notes": ["The crystal is taken as perfectly ordered, and any mixing of its elements on one kind of site, as in a solid solution, would usually lower the conductivity, and greatly if their masses differ widely.", "An element's sites are numbered in the order in which the structure lists them.", "Wavevectors q are in the reciprocal axes of the conventional cell. After ≡ comes the shortest equivalent one.", "The values leave out spin–orbit coupling."], "caution": "Some of these results are doubtful; see the notes after them.", "values": {"conductivity_W_per_m_K": null}, "structure": {"cell": {"a": 3.977, "b": 14.093, "c": 10.732}, "sites": [["Au", "4c", 0, 0.339, 0.25], ["In", "4a", 0, 0, 0], ["Sn", "4c", 0, 0.6898, 0.25], ["Se", "4c", 0, 0.0508, 0.25], ["Se", "8f", 0, 0.3671, 0.0232]], "relaxed_in": "r²SCAN+rVV10", "starting_structure": "a calculated one from the Open Quantum Materials Database"}, "ground_state": {"method": "r²SCAN+rVV10", "program": "dft", "energy_above_hull_meV_per_atom": 29, "magnetic_order": "none"}, "notes_on_the_results": {"notes": ["The conductivity isn't settled, since at 300 K the calculated widths of its phonons are on average 9.3% of their frequencies, and we trust this perturbation theory only up to 8%. Without four-phonon scattering, whose calculated rates are unsure once they are so high, the mean width would be 5.5%. The fitted force constants give no imaginary phonon.", "The solution itself came to 0.74 W/(m K), as a mean over directions. That and the figures below may be far off, and count as no values. In our tests, crystals that were too anharmonic mostly came out at 0.4 to 0.9 times their measured conductivities, but CuI at 4 times. The force constants were fitted to the forces in 118 randomly displaced supercells, with Born charges found by perturbation theory with r²SCAN.", "By direction, the solution came to 0.95 W/(m K) along a, 0.35 along b and 0.91 along c.", "The heat capacity is 1.60 MJ/(m³ K). In displacements as large as classical thermal motion's, the cubic forces are 23% of the harmonic ones. The strongest bonds set that figure, which says little of a loosely held atom. Over all the modes, most of which carry little heat, the phonons' widths are on average 9.3% of their frequencies, and would be 5.5% without four-phonon scattering. Four-phonon collisions make 24% of the scattering of those that carry the heat.", "Half of the heat is carried by phonons below 35 cm⁻¹, and nine tenths below 122, in a spectrum that reaches 231. Half is carried by free paths of over 4.5 nm, in modes that hold 1.8% of the heat capacity. Half is carried by phonons that are faster than 1.5 km/s, and half by those that live longer than 3.8 ps. These medians follow whichever modes still carry the heat, so more scattering can raise them. Those figures are of the mean over directions. In the worst one, half of the heat is carried by modes that hold 0.10% of the heat capacity, and the carriers' velocities have a median component that way of 1.0 km/s, and their lifetimes a median of 12 ps. In the best, those are 2.0%, 1.2 km/s and 3.3 ps.", "By frequency, in steps of 20 cm⁻¹ from zero, the shares of the heat are 34, 20, 16, 4, 7, 8, 4 and 2%, with 5% above 160. By branch, counted from the lowest at each wavevector, the first 6 carry 15, 24, 8, 5, 5 and 3%, and the other 30 together 41%.", "These are the 8 modes with the largest shares of the heat on this mesh of 750 wavevectors, each with its number of equivalent wavevectors, its frequency, speed and lifetime, and their joint share: branch 2 at q = (0, 0, 1/5), ×2, 10 cm⁻¹, 1.6 km/s, 210 ps, 7.2%; branch 2 at q = (0, 1/5, 1/5), ×4, 13 cm⁻¹, 1.6 km/s, 47 ps, 2.5%; branch 2 at q = (1/15, 0, 0), ×2, 10 cm⁻¹, 1.8 km/s, 53 ps, 1.9%; branch 1 at q = (1/15, 1/5, 0), ×4, 11 cm⁻¹, 1.5 km/s, 46 ps, 1.9%; branch 1 at q = (1/15, 1/5, 1/5), ×8, 15 cm⁻¹, 1.4 km/s, 26 ps, 1.9%; branch 1 at q = (0, 1/5, 1/5), ×4, 12 cm⁻¹, 1.5 km/s, 34 ps, 1.6%; branch 1 at q = (0, 0, 1/5), ×2, 9 cm⁻¹, 1.5 km/s, 52 ps, 1.6%; branch 3 at q = (1/15, 0, 0), ×2, 18 cm⁻¹, 2.8 km/s, 16 ps, 1.5%. The modes nearest Γ also stand for the longer waves that the mesh misses, so their shares, and those of the lowest frequencies, depend on the mesh. The four-phonon rates are sampled at random, so the lifetime and share of a mode that is scattered mostly that way can be far off.", "It would be 43% higher without four-phonon scattering, the same with one isotope of each element, and the same by relaxation times. Tunnelling between modes gives 22% of it, or 0.16 W/(m K), which is left out of the shares of the heat above. Our own correction for the longest sound waves, which phono3py's mesh samples poorly, gives 10% of the conductivity. In grains of 100 nm, whose walls scatter every phonon, it is 0.62 W/(m K), or 84% as much. That includes 0.16 W/(m K) of tunnelling, which was calculated again with the walls' scattering added to the modes' widths. Of the heat in those grains, tunnelling aside, half is carried below 46 cm⁻¹ and nine tenths below 131, and the lowest three branches carry 35%. With tunnelling, the conductivity within such a grain is 0.85 W/(m K) along a, 0.29 along b and 0.73 along c. Tunnelling isn't calculated again for the mean values without four-phonon scattering and with one isotope of each element, but is held at 0.16 W/(m K).", "By the fitted force constants, the lowest optical mode at Γ is 19 cm⁻¹, with 39% of its kinetic energy on Sn, 30% on In and 26% on Se (26% on Se2); and the lowest mode of the waves that double the cell, at the zone-boundary point q = (1, 0, 0) ≡ (0, 1, 0), is 15 cm⁻¹, with 41% of its kinetic energy on Sn, 32% on In and 22% on Se (22% on Se2). Under 40 cm⁻¹ the fit can be off by tens of cm⁻¹, and can hide a weak instability. A mode can be low because its atoms are heavy, so these shares needn't show which atom is held most loosely.", "At 300 K its phonons are strongly damped. Heat then also shifts their frequencies, which is left out, and can change the value by a third or more.", "In its harmonic spectrum, by frozen waves, a mode at Γ or on the zone's boundary is too soft, beside the calculation's noise, to be sure of its frequency or that it's real.", "The remaining notes are on the crystal's structure and ground state.", "In r²SCAN+rVV10, a gap as narrow as this crystal's is often half the real one, or less."]}, "run_times": {"this_property": ["Drawing of randomly displaced supercells: 1 s on 4 vCPUs (AMD EPYC).", "r²SCAN+rVV10 single point, 122 runs: from 23 s (36 atoms, 3×3×3 k-mesh) to 2.2 min (60 atoms, 40 k-points) on 16 vCPUs, summing to 1.9 h.", "r²SCAN DFPT permittivity and Born charges with their ground state (12 atoms, 144 k-points, further k-points of its own for the field's response): 1.7 min on 16 vCPUs (Intel Xeon).", "phono3py and FourPhonon, phonon Boltzmann transport with three-phonon scattering and randomly sampled four-phonon processes, after a fit of force constants to given forces (12 atoms, 750 three-phonon q-points): 3.6 min on 16 vCPUs (AMD EPYC).", "Together these used 31 vCPU-hours."]}}